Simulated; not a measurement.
{"fragment": "CCHCHCO", "formula": "C4H2O", "face": "Mo(110)", "about": "Part of a network of reactions for the thermal atomic layer deposition of Mo on itself. The slab was cut from the crystal at rev-vdW-DF2's lattice (a = 3.149 Å), and is 6.7 Å thick, with its lowest 50% of atoms held. In rev-vdW-DF2's tests of this slab with Cl, CO and an adatom, a finer k-mesh than the energies' moved an energy of adsorption by up to 0.03 eV (1.5%), a wider cell (where the site was the same) by 0.02 eV (0.8%), and more held layers by 0.02 eV (0.9%), where the percentages are of those energies' mean size. ", "method": "Plane-wave PAW DFT. rev-vdW-DF2 made the structures and vibrations, from starts that learned potentials proposed, and r²SCAN+rVV10, optB88-vdW and RPBE are single points on those structures. optB88-vdW is close kin to rev-vdW-DF2, so their agreement shows little, and RPBE has no dispersion, so it binds large fragments too weakly. A star marks what is adsorbed. Each fragment is alone in its cell on a clean face, where a film that grows is crowded and rough. Energies are electronic, with no zero-point energy unless they say so. The slab is Mo64, with its lowest 32 atoms held, in a cell of 1.12 nm² by 22.5 Å, with a dipole correction. Its k-mesh is 2×2 shifted for structures and 3×3 for energies, which are extrapolated from a Gaussian smearing of 0.2 eV. Each energy had a search for lower electronic states. rev-vdW-DF2's also tested for a magnet, and the other methods have spin only where it found one. Free molecules and solids were relaxed in rev-vdW-DF2 too, in cells and meshes of their own, and each method has one cutoff for them and the slab. Atoms count as bonded within 1.22 times the sum of their covalent radii plus 0.1 Å, and hollows of different stacking aren't told apart. Wavenumbers are with the slab held still, so by the reduced mass the stretch of a bond to one of its atoms is too low, by up to about half where that atom is much the lighter.", "search": "The learned potential PET-MAD relaxed 112 starts, which were made by docking it at random sites. It then tried 96 changes to the lowest. Another learned potential relaxed 144 more starts. DFT relaxed 3 of the proposed structures.", "known_errors": ["Against 9 binding energies of H, O and small molecules on Ru, Rh and Ir, derived from measurements, the mean absolute error was 0.33 eV (29% of the mean size) in rev-vdW-DF2, 0.49 (43%) in r²SCAN+rVV10, 0.33 (29%) in optB88-vdW and 0.29 (25%) in RPBE. In rev-vdW-DF2, all of them were too strong. RPBE's error is mostly that of NH₃ and two alkanes, which it binds too weakly or not at all. In rev-vdW-DF2, 7 differences between them of over 0.2 eV (0.61 on average) were 25% off, and 100% had the right sign. So rev-vdW-DF2 missed our pass mark (0.2 eV and 25%, with differences under 50% off and 85% right in sign). Trends between faces are barely tested. No measured case had a halogen, a precursor or a large ligand, or was on Mo or a compound.", "A random 75 early fragments were searched again, about three times as hard and from another seed. In rev-vdW-DF2 that found a state over 0.1 eV lower (3% of a mean formation energy) in 6 of them, by at most 0.8 eV. The larger ones among them had had about 50 to 65 starts on PET-MAD, where later ones have 112."], "first_starts_that_became_something_else_on_PET-MAD": {"CHCHC* + CO*": 4, "CHCO* + CHC*": 1}, "formation_energy_eV": {"reaction": "4 CH4(g) + H2O(g) → CCHCHCO* + 8 H2(g)", "rev-vdW-DF2": 2.63, "r²SCAN+rVV10": 3.04, "optB88-vdW": 2.65, "RPBE": 4.33, "range": "1.70 eV, 54% of their mean size (0.41 eV without RPBE)", "signs": "agree"}, "in_rev-vdW-DF2": {"bonded": "C to 4 Mo; C to 1 Mo (×2); C to 3 Mo; O to 2 Mo", "bonds_to_the_slab_Å": {"C1–Mo(s)": [2.01, 2.17, 2.39, 2.54], "C2–Mo(s)": [2.36], "C4–Mo(s)": [2.45], "C6–Mo(s)": [2.11, 2.42, 2.5], "O7–Mo(s)": [2.13, 2.18]}, "own_bonds_Å": {"C1–C2": 1.42, "C2–H3": 1.09, "C2–C4": 1.41, "C4–H5": 1.09, "C4–C6": 1.44, "C6–O7": 1.38}, "bader_charge_e": -2.0, "bader_charges_e": {"C1": -0.88, "C2": -0.09, "H3": 0.06, "C4": -0.11, "H5": 0.06, "C6": 0.05, "O7": -1.09}, "work_function_eV": {"clean": 4.84, "with_it": 4.58}, "d_band_centre_of_the_bonded_atoms_when_clean_eV": -0.21, "largest_move_of_a_slab_atom_Å": 0.24, "wavenumbers_cm-1": "168 226 259 303 368 395 404 437 489 555 706 789 869 1007 1084 1130 1194 1352 1365 3046 3061", "poses_and_their_eV_above_it_on_the_structures_mesh": [["C to 4 Mo; C to 1 Mo (×2); C to 3 Mo; O to 2 Mo", 0.0], ["C to 3 Mo (×2); C to 1 Mo (×2); O to 2 Mo", 0.11], ["C to 3 Mo; C to 1 Mo; C to 2 Mo; O to 2 Mo", 0.6]], "structure_Å": "C1 0.00 0.00 1.28; C2 0.53 0.78 2.35; H3 -0.10 1.36 3.03; C4 1.94 0.85 2.45; H5 2.44 1.50 3.18; C6 2.71 0.00 1.59; O7 4.09 0.08 1.68; Mo(s) -0.79 -1.36 0.03; Mo(s) -1.58 1.28 0.03; Mo(s) 1.87 -1.25 0.11; Mo(s) 1.21 1.43 0.18; Mo(s) 3.91 1.41 0.02; Mo(s) 4.80 -1.23 0.10"}, "run_times": ["a search for a fragment's poses with the learned potential PET-MAD (71 atoms): 295 s on 16 vCPUs (AMD EPYC).", "relaxations with a learned potential, and not DFT (71 atoms): 16 s on one shared H100.", "rev-vdW-DF2 relaxation of a slab, 4 runs (64 to 71 atoms): 29 to 84 s each on 16 vCPUs (AMD EPYC).", "rev-vdW-DF2 single point on a slab, with a search for lower electronic states, 3 runs (64 to 71 atoms): 19 to 242 s each on 16 vCPUs (AMD EPYC).", "r²SCAN+rVV10 single point on a slab, with a search for lower electronic states, 2 runs (64 to 71 atoms): 120 to 123 s each on 16 vCPUs (AMD EPYC).", "optB88-vdW single point on a slab, with a search for lower electronic states, 2 runs (64 to 71 atoms): 37 to 60 s each on 16 vCPUs (AMD EPYC).", "RPBE single point on a slab, with a search for lower electronic states, 2 runs (64 to 71 atoms): 32 to 40 s each on 16 vCPUs (AMD EPYC).", "rev-vdW-DF2 force constants of an adsorbate by finite differences in the DFT code, 2 runs (71 atoms): 252 to 322 s each on 16 vCPUs (AMD EPYC)."]}